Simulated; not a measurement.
{"formula": "Y3Zn2In3", "space_group": "Cmcm", "property": "magnetic ground state among collinear orders", "method": {"name": "r²SCAN", "program": "dft", "known_error": "On metals with no moment on V to Ni or in an f shell in our tests, it told rightly whether a magnet has a net moment or is an antiferromagnet in 4 of 7, gave moments to 7 of 18 that have no magnetic order, and made weak magnets' moments several times too large. Its competing phases and elements may have used any of our builds. Put on one zero, their energies agreed within 0.13 meV per atom in nine of ten, but about one magnetic run in fifty ended in another state."}, "notes": ["The moments are spins alone, and a site's is that within a sphere whose radius is about 0.4 of its atom's shortest bond.", "A label such as Y1 counts that element's sites, in the structure's order.", "The polarisation is averaged over about 0.1 eV."], "caution": "Some of these results are doubtful; see the notes after them.", "values": {"magnetic_order": "ferromagnetic", "kind_of_order_is_decided_in_this_method": true, "net_moment_μB_per_formula_unit": 0.91, "magnetisation_T": 0.056, "site_moments_μB": {"Y1": 0.17, "Y2": 0.11}, "spin_polarisation_at_fermi_level_percent": 27, "list_of_orders": [{"order": "parallel spins", "energy_meV_per_magnetic_atom": 0}, {"order": "spins opposed in half of the Y1–Y1 pairs at 8.27 Å", "energy_meV_per_magnetic_atom": 2.7}, {"order": "no moments", "energy_meV_per_magnetic_atom": 21}]}, "structure": {"cell": {"a": 4.532, "b": 11.025, "c": 15.282}, "sites": [["Y", "4c", 0, 0.1432, 0.25], ["Y", "8f", 0, 0.4174, 0.1131], ["Zn", "8f", 0, 0.2909, 0.6063], ["In", "4c", 0, 0.854, 0.25], ["In", "8f", 0, 0.1217, 0.0387]], "relaxed_in": "r²SCAN", "starting_structure": "a calculated one from the Alexandria database"}, "ground_state": {"method": "r²SCAN", "program": "dft", "energy_above_hull_meV_per_atom": 43}, "notes_on_the_results": {"notes": ["By their coarse meshes of k-points, the list's energies can be several meV off.", "DFT often gives a metal weak moments that the real one lacks, so this one's may not be real.", "This is the lowest state found from ten collinear starts. The list's distances and energies, per Y, are from rougher runs with fewer k-points, on the structure relaxed from parallel spins. With the full k-points, and relaxed only where that promised a gain, the best other state lies 4.7 meV per Y higher."]}}